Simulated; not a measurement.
{"formula": "CsNdMo2O8", "space_group": "P-3m1", "property": "relaxed structure and formation energy", "method": {"name": "r²SCAN", "program": "our DFT code", "known_error": "On compounds of trivalent lanthanides with 4f in the core in our tests, it missed measured volumes by 1.5% and five formation enthalpies by 0.1 eV per atom on average. Its competing phases and elements may have used any of our builds. Put on one zero, their energies agreed within 0.13 meV per atom in nine of ten, but about one magnetic run in fifty ended in another state."}, "notes": ["The hull is built from a list of measured and predicted phases of these elements, in the same method. Most of those were relaxed by a learned potential and then loosely by DFT, which in a few left the potential's cell as it was.", "A label such as O1 counts that element's sites, in the structure's order.", "The formation energy is relative to bcc Cs, double hcp Nd, bcc Mo and O₂ molecules.", "Nd is calculated as trivalent, with its 4f electrons held in the core, so their moment and levels are left out. Its PAW file is pslibrary's, regenerated with an added f projector that was set by agreement with VASP.", "Holding 4f in the core leaves false steps in formation energy from one lanthanide to the next. In our tests against measurement, and relative to La₂O₃, the sesquioxides in plain r²SCAN are bound too weakly by 0.4 eV for each Pr, 0.25 for Nd and 0.1 for Sm, and too strongly by up to 0.1 for Tb to Er and 0.2 for Tm. Gd's and Lu's, with 4f in the valence, are 0.15 and 0.2 too weak on that scale. The steps are smaller in alloys. The energy above the hull mostly cancels these steps. A frozen 4f shell overstates the lanthanides' contraction. In our r²SCAN tests against measured cells, insulators' volumes were typically 2% too large with Pr or Nd and 1 to 2% too small with Dy to Tm, against 0.5% too large with Y, La or Lu.", "The gap in r²SCAN is usually too narrow, but the 4f levels that are left out, above all Pr's and Tb's, can really lie inside a wide gap, and make the real one narrower still."], "structure": {"cell": {"a": 6.114, "c": 8.294}, "sites": [["Cs", "1a", 0, 0, 0], ["Nd", "1b", 0, 0, 0.5], ["Mo", "2d", "1/3", "2/3", 0.2543], ["O", "2d", "1/3", "2/3", 0.0467], ["O", "6i", 0.1741, 0.8259, 0.3238]], "relaxed_in": "r²SCAN", "before_relaxation": {"source": "a calculated one from the Open Quantum Materials Database", "space_group": "P-3m1", "cell": {"a": 6.054, "c": 8.069}, "sites": [["Cs", "1a", 0, 0, 0], ["Nd", "1b", 0, 0, 0.5], ["Mo", "2d", "1/3", "2/3", 0.2441], ["O", "2d", "1/3", "2/3", 0.0276], ["O", "6i", 0.1718, 0.8282, 0.3177]]}}, "values": {"formation_energy_eV_per_atom": -2.578, "energy_above_hull_meV_per_atom": 45, "band_gap_eV": 4.51, "gap_is_direct": false, "least_direct_gap_eV": 4.56, "density_g_per_cm3": 3.69, "volume_Å3_per_atom": 22.38, "magnetic_order_without_4f_moments": "none", "dimensions_of_bonding": 3, "is_polar": false, "nearest_neighbours_Å": {"Mo–O": 1.72, "Nd–O": 2.35, "Cs–O": 3.26}, "neighbours": {"Cs": "12 O (6 at 3.26 and 6 at 3.55 Å)", "Nd": "6 O at 2.35 Å [NdO₆ octahedron, angles 85 to 95°]", "Mo": "4 O (1 at 1.72 and 3 at 1.78 Å) [MoO₄ tetrahedron]", "O1": "1 Mo at 1.72 Å and 3 Cs at 3.55 Å", "O2": "1 Mo at 1.78 Å, 1 Nd at 2.35 Å and 1 Cs at 3.26 Å"}, "lowest_mixture_of_other_formulas": [{"formula": "Cs3NdMo3O12", "space_group": "Pnma", "share_of_atoms": 0.528, "formation_energy_eV_per_atom": -2.497, "structure_is_from": "the Materials Project"}, {"formula": "Nd2Mo3O12", "space_group": "C2/c", "share_of_atoms": 0.472, "formation_energy_eV_per_atom": -2.709, "structure_is_from": "the Materials Project"}], "energy_above_that_mixture_meV_per_atom": 19}, "notes_on_the_results": {"notes": ["DFT reaches this structure both by itself and after a learned potential has taken the relaxation's first steps. No distortion of lower symmetry was looked for, except any that an order of spins or orbitals brings, so the crystal may be unstable against one.", "Through its 6 O, Nd shares corners with 6 Mo. Through its 4 O, Mo shares corners with 3 Nd. That count leaves out Cs.", "The crystal lies 45 meV per atom above another structure of this formula, one from the Materials Project in space group P2/c. That structure has a formation energy of −2.623 eV per atom and 17.0 Å³ per atom, and is listed with 24 atoms in its primitive cell. On its own mesh of k-points, that structure's gap is 4.0 eV in r²SCAN.", "The relaxed crystal is itself among the listed phases, one built by analogy with a form of CsYMo₂O₈.", "No moments survive from a start with parallel spins.", "The band gap is indirect, from M to Γ. The least direct gap lies at Γ."]}, "run_times": {"relaxation_and_ground_state": ["The learned potential PET-OMat, first guess at the structure, which DFT may not use (12 atoms): 9 s on 4 vCPUs (Intel Xeon).", "Our DFT code, r²SCAN single point, 3 runs (12 atoms): from 11 s (144 k-points) to 22 s (36 k-points, spin-polarised) on 4 vCPUs (Intel Xeon), summing to 53 s.", "Our DFT code, r²SCAN relaxation, 2 runs (12 atoms, 36 k-points, 6 steps): 13 s each on 4 vCPUs (Intel Xeon).", "Our DFT code, r²SCAN single point with band energies, 2 runs (12 atoms, 36 k-points): 8 s (bands at 10 k-points) and 12 s (bands at 46 k-points) on 4 vCPUs (Intel Xeon).", "Together these used 7.2 vCPU-minutes."]}}